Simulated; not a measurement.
{"formula": "ScSeS", "space_group": "P2_1", "property": "Seebeck coefficient against doping and temperature", "of": {"carriers": "holes"}, "method": {"name": "Boltzmann equation at a constant relaxation time, on r²SCAN's bands with spin–orbit coupling", "program": "The DFT code and BoltzTraP2 26.3.1", "known_error": "In our tests on six undoped semimetals at 300 K, it had the wrong sign in four, and missed the measured coefficients by 9 to 177 μV/K. In later tests with the DFT code on ScAs and WSi₂, whose bands overlap by over 1 eV, it had the right signs, and missed their small coefficients by up to 7 μV/K. In our tests on 18 doped crystals with gaps under 1 eV in r²SCAN, it missed 76 measured coefficients by 24 μV/K in the median, and nine in ten by under 100."}, "notes": ["BoltzTraP2 interpolated the bands from 496 k-points that symmetry leaves distinct, and misses further points near the edges by about 43 meV.", "Each mass is that of one parabolic band with as many holes and the same conductivity or Seebeck coefficient. Those are of the holes alone, and count the undoped crystal's own among them.", "While one sign of carrier conducts, the coefficient depends on how the relaxation time changes with energy, and not on its length. The second set of values has scattering in proportion to the density of states, which in doped crystals missed measurements by more, nearly always falling short, and sometimes had the wrong sign. Among undoped semimetals it had the measured sign in CoSi, NbP, NbAs, TaAs and ScAs, but on r²SCAN's bands not in Fe₂VAl.", "Doping only moves the Fermi level in the static crystal's bands, which is crude at 10²¹ per cm³. Phonon drag and polarons are left out, and whether the crystal can be so doped or so heated isn't calculated."], "caution": "Some of these results are doubtful; see the notes after them.", "structure": {"cell": {"a": 3.865, "b": 5.033, "c": 6.613, "beta": 103.1}, "sites": [["Sc", "2a", 0.2044, 0, 0.3141], ["Se", "2a", 0.423, 0.2972, 0.9784], ["S", "2a", 0.2063, 0.4998, 0.4304]], "relaxed_in": "r²SCAN", "starting_structure": "a calculated one from the Alexandria database"}, "values": {"seebeck_coefficient_microvolt_per_K": null}, "ground_state": {"method": "r²SCAN", "program": "dft", "energy_above_hull_meV_per_atom": 119, "magnetic_order": "none"}, "notes_on_the_results": {"notes": ["The interpolation misses further points near the edges by about 43 meV, which is more than our check allows. So the figures are only a guide, and aren't counted as this crystal's values.", "The undoped crystal's own electrons and holes change the coefficient by 10 μV/K or more up to 10²⁰ per cm³ at 300 K, up to 10²⁰ at 600 K and up to 10²⁰ at 900 K, and the second set's often at heavier doping and lower temperature too. Those values, of which some even have their sign reversed, hang on the overlap, and on giving electrons and holes the same relaxation time. r²SCAN can close a real gap.", "The bands have an overlap of 0.08 eV, against an overlap of 0.13 eV without spin–orbit coupling. A narrow gap or an overlap can change much with the method, and these results with it.", "Within 0.3 eV of their top, the valence bands have maxima at a point near k = (0.33, 0.5, −0.15) (2 valleys) and at the zone-boundary point k = (0, 0.5, 0) (one valley, 0.03 eV lower). Here k is in the reciprocal axes of the conventional cell. Valleys with a barrier of under 15 meV between them count as one.", "If the real crystal has a gap, even HSE06 may leave it too narrow or closed, since the structure was relaxed without one, which can move the bonds that set it.", "The undoped values hang on the overlap, and the coefficient above all on the assumption that electrons and holes have the same relaxation time.", "The values without an axis are for grains of all orientations side by side. In so low a symmetry the axes are the conductivity's principal ones, which are found anew at each doping and temperature. It can conduct under 5% as well along the second and along the third as it does at best, so the coefficient there is of little use, and a few carriers of the other sign can set it.", "The highest power factor is sought among the dopings of 10¹⁷ to 10²¹ per cm³ that give the coefficient the carriers' own sign, and leave the Fermi level within 0.5 eV of the overlap. At 300, 600 and 900 K its coefficient is under 100 μV/K in size, so the carriers' own conduction of heat would leave a poor thermoelectric.", "The remaining notes are on the crystal's structure and ground state.", "The ground state's bands, in r²SCAN, touch or overlap only slightly, and that functional can close a real gap."]}, "run_times": {"this_property": ["r²SCAN+SOC single point with band energies, 3 runs (6 atoms, 420 k-points): from 45 s (bands at 103 k-points) to 58 s (bands at 252 k-points) on 16 vCPUs (Intel Xeon), summing to 2.6 min.", "BoltzTraP2, band interpolation and Boltzmann transport (6 atoms, 10 bands, 496 irreducible k-points): 6 s on 4 vCPUs (AMD EPYC).", "BoltzTraP2, band interpolation and search for valleys (6 atoms, 10 bands, 496 irreducible k-points): 5 s on 4 vCPUs (AMD EPYC).", "Together these used 42 vCPU-minutes."]}}